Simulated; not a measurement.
{"material": "Fm-3m LaS(100) on P-6m2 WC(10-10)", "family": "joints between two conductors", "design": {"substrate": "WC", "film": "LaS", "fit": 1}, "method": "One abrupt interface between two stoichiometric slabs in vacuum, at 0 K, with the film strained to the substrate. Indices are on the axes of each space group's standard setting. Each crystal was relaxed beforehand in r²SCAN+rVV10 in VASP. The learned potential PET-MAD ranked its faces and endings, and with D3 chose the arrangement, and but for magnetic metals and some other magnets set the film's thinning and inner displacements and each slab's far face, which DFT holds as they are. r²SCAN+rVV10 in our DFT code (PAW, 480 eV, dipole correction) relaxed up to 6 Å on each side of the interface, and the same atoms of each slab alone, for up to three pairs of endings. The values are those of the pair with the highest work of separation less the cost of its two cuts, which is the potential's less what the bare slabs gain in DFT.", "check_against_measurements": {"summary": "The works were compared with published values for 30 pairs. The 6 pairs of solid elements, whose values rest on estimated surface energies, were 0.27 J/m² off (root mean square), but the 24 of a metal on a carbide, nitride or boride, mostly measured as liquid drops and then raised by 28% (the median by which the solid metals' calculated surface energies exceed their liquids' measured surface tensions), were 1.3 J/m² too high on average, and their differences hardly beat predicting none (1.15 against 1.26 J/m²). The work functions of 41 faces, nearly all of elements, were 0.31 eV off, and 0.11 eV too low on average. Works between other compounds, and the distance, are unchecked. About a fifth of the library was added after this comparison: most of its magnets, ordered alloys and semimetals, every crystal of over 24 atoms, and those with Pr, Nd or a noble gas.", "properties": {"work of separation": {"bar": "missed, with an error in a change of 1.18 J/m², against a bar of 0.45 and 1.44 for predicting no change", "least_change_taken_as_resolved": "1.45 J/m²"}, "contact potential": {"bar": "missed, with an error in a change of 0.41 eV, against a bar of 0.30 and 0.82 for predicting no change", "least_change_taken_as_resolved": "0.45 eV"}}}, "warnings": ["Nothing tests whether the two crystals would react, or whether this interface could be grown. Other faces, endings or oxygen contents can give very different values."], "substrate": {"formula": "WC", "space_group": "P-6m2", "lattice_lengths_A": [2.905, 2.905, 2.833], "face": "(10-10)", "cells_in_the_ending": 1, "outer_planes_before_relaxing": "C, W at 0.8 Å, C at 2.5 Å", "bare_work_function_eV": 5.49}, "film": {"formula": "LaS", "space_group": "Fm-3m", "lattice_lengths_A": [5.866, 5.866, 5.866], "face": "(100)", "cells_in_the_ending": 1, "outer_planes_before_relaxing": "LaS, LaS at 2.9 Å", "note": "The lattice lengths are the unstrained crystal's, and the bare levels the strained film's.", "bare_work_function_eV": 2.1}, "fit": "1 cell of LaS(100) on 2 of WC(10-10), with [01-1] along [1-213], in 16.5 Å² and 28 atoms; the film is strained by −0.9% and −3.4% in the plane and +0.8% along its normal", "values": {"work_of_separation_J_per_m2": 2.78, "shortest_distance_across_A": 2.91, "contact_potential_eV": -3.4}, "standard_errors": {}, "definitions": {"work_of_separation_J_per_m2": "The energy to part the interface into two relaxed slabs, with the film still strained.", "shortest_distance_across_A": "The shortest distance between an atom of the substrate and one of the film.", "contact_potential_eV": "The film's work function less the substrate's, on the bare faces that join."}, "search": ["the learned potential PET-MAD, with D3's dispersion, relaxed 32 placings, and has a work of separation of 2.65 J/m² for this one", "WC ends, before relaxing and in one cell of its face, in C, W at 0.8 Å, C at 2.5 Å", "LaS ends, before relaxing and in one cell of its face, in LaS, LaS at 2.9 Å"], "other_endings": [], "bonding": "shortest distance across 2.91 Å (La–C, the film's atom first); contacts within 1.17 times their covalent radii and 0.7 Å of both atoms' shortest: La–C 24.3 per nm² at 2.91–3.06 Å, La–W 6.1 per nm² at 3.02 Å", "structure": {"cell_A": [[2.833, 2.905, 0.0], [-2.833, 2.905, 0.0], [0.0, 0.0, 35.84]], "symbols": "W C W C W C W C W C W C W C W C W C W C La S La S La S La S", "substrate_atoms": 20, "positions_from_the_learned_potential_A": [[2.83, 2.9, 6.5], [1.41, 1.45, 7.23], [-0.0, 1.45, 8.93], [-1.42, 2.9, 9.79], [-0.0, 0.0, 11.46], [1.42, 1.45, 12.3], [0.0, 1.45, 13.98], [-1.42, 2.91, 14.82], [0.01, 0.01, 16.57], [-1.42, 4.35, 17.29], [-0.0, 2.9, 6.5], [1.41, 4.36, 7.23], [-0.0, 4.36, 8.93], [1.41, 2.9, 9.79], [0.0, 2.9, 11.46], [-1.42, 1.45, 12.3], [0.0, 4.36, 13.98], [1.42, 2.91, 14.82], [0.01, 2.91, 16.46], [-1.41, 1.45, 17.29], [0.01, 5.65, 29.08], [0.01, 2.75, 29.34], [0.01, 2.75, 26.26], [0.01, 5.65, 26.25], [0.01, 5.66, 23.25], [0.01, 2.75, 23.27], [0.01, 2.74, 19.43], [0.01, 5.66, 20.43]], "relaxed_positions_A": [[2.83, 2.9, 6.5], [1.41, 1.45, 7.23], [-0.0, 1.45, 8.93], [-1.42, 2.9, 9.79], [0.0, 0.0, 11.46], [1.42, 1.45, 12.3], [0.0, 1.45, 13.98], [-1.42, 2.9, 14.83], [0.0, 0.0, 16.55], [-1.42, 4.36, 17.29], [-0.0, 2.9, 6.5], [1.41, 4.36, 7.23], [-0.0, 4.36, 8.93], [1.41, 2.9, 9.79], [0.0, 2.9, 11.46], [-1.42, 1.45, 12.3], [0.0, 4.36, 13.98], [1.42, 2.9, 14.83], [0.0, 2.91, 16.45], [-1.41, 1.45, 17.29], [0.0, 5.66, 28.89], [0.0, 2.76, 29.15], [0.0, 2.76, 26.07], [0.0, 5.66, 26.06], [0.0, 5.66, 23.14], [0.0, 2.76, 23.05], [0.0, 2.76, 19.47], [0.0, 5.67, 20.31]], "largest_force_eV_per_A": 0.031}, "run_times": ["structure search with the learned potential PET-MAD and D3 (28 atoms): 67 s on 16 vCPUs (AMD EPYC).", "r²SCAN+rVV10 relaxation of a slab in our DFT code, 3 runs (8 to 28 atoms): 29 to 60 s each on 16 vCPUs (AMD EPYC, Intel Xeon).", "r²SCAN+rVV10 single point of a slab in our DFT code, 3 runs (8 to 28 atoms): 9 to 30 s each on 16 vCPUs (AMD EPYC)."]}